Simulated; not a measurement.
{"formula": "Sc6MoO12", "space_group": "R-3", "property": "surface energy and band edges", "of": {"face": "(0 0 0 1)", "termination": "3 O, with 3 O at 0.52 Å and 3 Sc at 0.81 Å beneath it as cut"}, "method": {"name": "r²SCAN on a slab, with HSE06 for the band edges that are marked so", "program": "dft", "known_error": "In our tests on ten faces, ionisation energies were on average 0.4 eV off in HSE06 and 0.8 in r²SCAN, and up to 1.1 and 1.7 too low (MgO), and seven faces' affinities 0.3 and 0.4 eV off on average, and up to 0.9 and 1.2; the surface energy is untested."}, "notes": ["The cut breaks 16.3 Sc–O (2.15 to 2.18 Å) bonds per nm², for the two new faces together.", "The slab is bare and stoichiometric. A learned potential (PET-OMat) chose its cut and starting positions, from which r²SCAN relaxed it, with its middle held. A reconstruction may have been missed.", "The remaining notes are on the crystal's structure and ground state.", "The gap in r²SCAN is typically 20 to 30% too narrow, by our tests."], "values": {"surface_energy_J_per_m2": 0.84, "ionisation_energy_eV": 7.0, "electron_affinity_eV": 4.19, "ionisation_energy_hse06_eV": 7.71, "electron_affinity_hse06_eV": 3.91, "gap_at_face_eV": 2.81, "tensile_surface_stress_averaged_over_directions_N_per_m": 2.6, "outer_atoms_move_out_from_slab_middle_A": {"O": -0.04}}, "structure": {"cell": {"a": 9.228, "c": 8.729}, "sites": [["Sc", "18f", 0.0336, 0.2504, 0.6391], ["Mo", "3a", 0, 0, 0], ["O", "18f", 0.0251, 0.185, 0.8798], ["O", "18f", 0.0245, 0.217, 0.3946]], "relaxed_in": "r²SCAN", "starting_structure": "a calculated one from the Alexandria database", "slab": {"atoms": 114, "thickness_A": 17.5, "surface_cell": {"a": 9.23, "b": 9.23, "gamma": 60.0}}}, "ground_state": {"method": "r²SCAN", "program": "dft", "energy_above_hull_meV_per_atom": 9, "magnetic_order": "none"}, "run_times": {"this_property": ["The learned potential PET-OMat, first guess at the structure, which DFT may not use (19 atoms): 15 s on 4 vCPUs (AMD EPYC).", "The learned potential PET-OMat, screening and relaxations of candidate slabs, 3 runs (at most 128 atoms): from 1.7 min (1 face) to 9.8 min (14 faces) on 16 vCPUs, summing to 15 min.", "r²SCAN relaxation in a fixed cell, 6 runs (cell with vacuum): from 16 s (38 atoms, 9 k-points, 6 steps) to 53 s (95 atoms, 9 k-points, 9 steps) on 16 vCPUs (AMD EPYC), summing to 2.9 min.", "r²SCAN single point, 5 runs: from 12 s (19 atoms, 81 k-points) to 45 s (76 atoms, 9 k-points, cell with vacuum) on 4 vCPUs, summing to 1.9 min.", "r²SCAN single point, 7 runs (cell with vacuum): from 13 s (76 atoms, 4 k-points) to 51 s (95 atoms, 12 k-points) on 16 vCPUs (AMD EPYC), summing to 2.8 min.", "r²SCAN single point with band energies, 3 runs (cell with vacuum): from 46 s (57 atoms, 16 k-points, bands at 20 k-points) to 90 s (95 atoms, 12 k-points, bands at 20 k-points) on 16 vCPUs (AMD EPYC), summing to 3.1 min.", "r²SCAN single point with band energies (19 atoms, 54 k-points, bands at 1 k-point): 9 s on 4 vCPUs (AMD EPYC).", "HSE06 single point with band energies (19 atoms, 54 k-points, bands at 6 k-points): 25 s on 16 vCPUs (AMD EPYC).", "HSE06 single point, 3 runs (4 k-points, cell with vacuum): from 3.7 min (38 atoms) to 13 min (76 atoms) on 16 vCPUs (AMD EPYC), summing to 26 min.", "Together these used 13 vCPU-hours.", "These runs were for 3 cuts of its faces together."]}}